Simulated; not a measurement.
{"formula": "C13H13N3O4", "space_group": "P2_1", "property": "Bader charges", "method": {"name": "r²SCAN+rVV10, with Bader's analysis of the density", "program": "our DFT code", "known_error": "In our tests on over 100 crystals, our DFT code's and VASP's mean charges of an element differed by 0.01 e in the median, and by about 0.3 e at most, in perchlorates, where our DFT code's match a calculation with all the electrons."}, "notes": ["Sites are numbered by element in the order of the structure's list, and are given only where an element's atoms differ by 0.05 e or more.", "A Bader charge is not an oxidation state: in a salt it's usually smaller, and in an alloy it also counts how the atoms share the space.", "Our own script averages the atoms' charges, and gives any maximum of the density on a bond between two like atoms of a non-metal or metalloid to those atoms."], "caution": "The crystal's structure or ground state is in some doubt; see the notes after the results.", "values": {"mean_charges_e": {"C": 0.2, "H": 0.24, "O": -0.89, "N": -0.71}, "charges_of_unlike_sites_e": {"C1": 1.74, "C2": -0.01, "C3": -0.02, "C4": 0.0, "C5": 0.0, "C6": 0.21, "C7": 0.02, "C8": 0.26, "C9": 0.48, "C10": -0.02, "C11": -0.05, "C12": -0.03, "C13": -0.04, "H1": 0.1, "H2": 0.51, "H3": 0.11, "H4": 0.51, "H5": 0.53, "H6": 0.47, "H7": 0.07, "H8": 0.44, "H9": 0.12, "H10": 0.05, "H11": 0.08, "H12": 0.06, "H13": 0.08, "O1": -1.29, "O2": -1.27, "O3": -0.49, "O4": -0.5, "N1": -1.22, "N2": -1.28, "N3": 0.36}, "mean_basin_volumes_Å3": {"C": 9.8, "H": 4.8, "O": 16.9, "N": 12.0}}, "structure": {"cell": {"a": 8.508, "b": 5.974, "c": 11.729, "beta": 94.15}, "sites": [["C", "2a", 0.0207, -0.011, 0.2056], ["C", "2a", 0.0343, 0.1838, 0.6536], ["C", "2a", 0.0657, 0.3985, 0.6969], ["C", "2a", 0.1163, 0.1029, 0.5645], ["C", "2a", 0.1787, 0.5316, 0.6494], ["C", "2a", 0.2298, 0.239, 0.5201], ["C", "2a", 0.2625, 0.4533, 0.5609], ["C", "2a", 0.2753, 0.1588, 0.9052], ["C", "2a", 0.3021, 0.3668, 0.9584], ["C", "2a", 0.3702, 0.0809, 0.8227], ["C", "2a", 0.4229, 0.5, 0.9195], ["C", "2a", 0.4925, 0.2122, 0.7877], ["C", "2a", 0.4838, 0.9243, 0.1644], ["H", "2a", 0.0543, 0.5811, 0.3099], ["H", "2a", 0.0383, 0.1311, 0.918], ["H", "2a", 0.0942, 0.9378, 0.5291], ["H", "2a", 0.1174, 0.892, 0.8833], ["H", "2a", 0.1372, 0.9759, 0.0203], ["H", "2a", 0.1567, 0.3291, 0.0916], ["H", "2a", 0.2005, 0.698, 0.6832], ["H", "2a", 0.254, 0.5746, 0.0877], ["H", "2a", 0.351, 0.555, 0.5242], ["H", "2a", 0.3481, 0.9168, 0.7852], ["H", "2a", 0.392, 1.031, 0.1937], ["H", "2a", 0.4429, 0.6636, 0.9579], ["H", "2a", 0.4345, 0.6529, 0.2779], ["O", "2a", 0.019, 0.1972, 0.1902], ["O", "2a", 0.0891, 0.8505, 0.1443], ["O", "2a", 0.2989, 0.956, 0.3997], ["O", "2a", 0.4128, 0.2785, 0.3853], ["N", "2a", 0.1381, 0.0314, 0.9345], ["N", "2a", 0.2101, 0.4424, 0.0418], ["N", "2a", 0.3197, 0.152, 0.4285]], "relaxed_in": "r²SCAN+rVV10", "starting_structure": "a measured one from the Crystallography Open Database"}, "ground_state": {"method": "r²SCAN+rVV10", "program": "our DFT code", "energy_above_hull_meV_per_atom": 274, "magnetic_order": "none"}, "notes_on_the_results": {"notes": ["The remaining notes are on the crystal's structure and ground state.", "Its volume ends 8% smaller than in the measured structure from which it began. The calculation leaves out thermal and zero-point expansion.", "In our tests on crystals of molecules, so narrow a gap in r²SCAN+rVV10 was typically 25 to 40% narrower than HSE06's, which may itself be too narrow."]}, "run_times": {"this_property": ["Our DFT code, r²SCAN+rVV10 single point with Bader charges (66 atoms, 80 k-points): 54 s on 16 vCPUs (Intel Xeon)."]}}